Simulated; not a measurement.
{"formula": "CuFe2InSe4", "space_group": "I-42m", "property": "phonon spectrum", "method": {"name": "harmonic phonons by finite displacements in r²SCAN", "program": "The DFT code for the forces and phonopy 4.13 for the interpolation, with our own scripts for the force constants and sums", "known_error": "In our tests of r²SCAN on magnetic insulators, mostly with a U, the highest optical frequency at Γ, without any longitudinal shift, was typically 1% from the measured one and at worst 35% (17 crystals), and the entropy, which lacks the spins' part, up to 22% too low (4)."}, "notes": ["The force constants are from frozen waves at 4 distinct wavevectors, on a superlattice that is at least 11 Å across.", "The sums over the modes are given whether or not the crystal survives to each temperature, and leave out anharmonicity, thermal expansion and the spins' part.", "An instability between the calculated wavevectors could be missed, as could a weak one to a uniform strain.", "The Debye temperature is that of a Debye spectrum with the same mean frequency, and can lie far from the usual one, which rests on the sound waves.", "The dispersion's lines are in the reciprocal axes of the conventional cell, and run from Γ up to the wave that doubles the primitive cell. A point with * is interpolated, which is least sure for the lowest branches, and can make a real mode imaginary. Without the LO–TO splitting, its longitudinal modes may be too low at ζ = 0, and any interpolated point is less sure.", "Wavevectors q are in the reciprocal axes of the conventional cell.", "The remaining notes are on the crystal's structure and ground state.", "r²SCAN's large moments can open a gap in a chalcogenide or pnictide of Fe, Co or Ni that is really a metal, as FeSe is, though a real gap may also be over twice as wide.", "r²SCAN can choose the wrong magnetic order, or give one to a crystal that really has none."], "caution": "Some of these results are doubtful; see the notes after them.", "structure": {"cell": {"a": 5.681, "c": 11.637}, "sites": [["Cu", "2a", 0, 0, 0], ["Fe", "4d", 0, 0.5, 0.25], ["In", "2b", 0, 0, 0.5], ["Se", "8i", 0.2344, 0.2344, 0.1293]], "relaxed_in": "r²SCAN", "starting_structure": "a calculated one from the Materials Project"}, "values": {"has_imaginary_modes": false, "highest_frequency_cm-1": 234, "optical_frequencies_at_gamma_cm-1": [59, 59, 72, 74, 74, 96, 161, 161, 170, 171, 171, 180, 202, 202, 213, 217, 217, 220, 220, 223, 225], "frequencies_at_zone_boundary_cm-1": {"q = (1/2, 1/2, 0)": [43, 43, 43, 49, 54, 56, 72, 87, 128, 137, 142, 159, 177, 184, 191, 202, 203, 211, 215, 216, 218, 222, 225, 231], "q = (0, 0, 1)": [48, 48, 57, 57, 61, 62, 62, 84, 96, 117, 165, 165, 180, 183, 193, 202, 202, 216, 217, 217, 219, 219, 221, 234], "q = (1/2, 0, 1/2)": [49, 52, 61, 62, 64, 68, 81, 82, 112, 117, 148, 154, 174, 180, 185, 202, 211, 212, 216, 218, 221, 222, 232, 233]}, "dispersion_cm-1": {"(ζ, 0, 0)": {"ζ = 0": [0, 0, 0, 59, 59, 72, 74, 74, 96, 161, 161, 170, 171, 171, 180, 202, 202, 213, 217, 217, 220, 220, 223, 225], "ζ = 1/4*": [31, 34, 54, 62, 64, 69, 70, 76, 90, 147, 154, 167, 171, 177, 180, 202, 207, 213, 217, 218, 219, 223, 226, 228], "ζ = 1/2*": [50, 55, 57, 58, 70, 73, 78, 80, 104, 127, 139, 164, 169, 180, 187, 202, 211, 211, 217, 220, 220, 223, 229, 233], "ζ = 3/4*": [53, 54, 58, 63, 63, 64, 66, 83, 106, 122, 144, 164, 174, 182, 191, 203, 208, 212, 218, 220, 220, 221, 228, 231], "ζ = 1": [48, 48, 57, 57, 61, 62, 62, 84, 96, 117, 165, 165, 180, 183, 193, 202, 202, 216, 217, 217, 219, 219, 221, 234]}, "(ζ, ζ, 0)": {"ζ = 0": [0, 0, 0, 59, 59, 72, 74, 74, 96, 161, 161, 170, 171, 171, 180, 202, 202, 213, 217, 217, 220, 220, 223, 225], "ζ = 1/8*": [19, 23, 41, 59, 65, 66, 72, 75, 92, 152, 159, 167, 173, 177, 178, 202, 205, 213, 217, 218, 220, 221, 224, 226], "ζ = 1/4*": [33, 47, 56, 58, 66, 68, 75, 80, 83, 143, 156, 160, 176, 179, 181, 203, 208, 211, 218, 219, 220, 221, 225, 228], "ζ = 3/8*": [40, 47, 54, 55, 59, 63, 65, 84, 110, 142, 149, 157, 177, 183, 186, 203, 206, 211, 217, 219, 220, 222, 223, 230], "ζ = 1/2": [43, 43, 43, 49, 54, 56, 72, 87, 128, 137, 142, 159, 177, 184, 191, 202, 203, 211, 215, 216, 218, 222, 225, 231]}, "(0, 0, ζ)": {"ζ = 0": [0, 0, 0, 59, 59, 72, 74, 74, 96, 161, 161, 170, 171, 171, 180, 202, 202, 213, 217, 217, 220, 220, 223, 225], "ζ = 1/4*": [17, 17, 29, 59, 59, 71, 72, 72, 94, 161, 161, 161, 172, 173, 186, 202, 202, 214, 217, 217, 220, 220, 225, 225], "ζ = 1/2*": [32, 32, 56, 59, 59, 67, 68, 68, 90, 146, 163, 163, 175, 177, 191, 202, 202, 215, 217, 217, 219, 219, 223, 229], "ζ = 3/4*": [43, 43, 58, 58, 62, 64, 64, 81, 86, 129, 164, 164, 178, 181, 193, 202, 202, 216, 217, 217, 219, 219, 222, 232], "ζ = 1": [48, 48, 57, 57, 61, 62, 62, 84, 96, 117, 165, 165, 180, 183, 193, 202, 202, 216, 217, 217, 219, 219, 221, 234]}}, "density_of_states": {"bin_width_cm-1": 20, "percent_of_modes": [0, 2, 14, 15, 4, 2, 4, 8, 7, 7, 23, 15]}, "mean_frequency_cm-1": 147, "mean_frequency_by_element_cm-1": {"Cu": 120, "Fe": 165, "In": 120, "Se": 152}, "debye_temperature_of_the_mean_frequency_K": 282, "widest_gap_cm-1": 9, "branch_groups": [{"branches": 15, "range_cm-1": [0, 193], "kinetic_energy_percent": {"Se": 50, "Cu": 19, "Fe": 17, "In": 13}}, {"branches": 9, "range_cm-1": [202, 234], "kinetic_energy_percent": {"Se": 50, "Fe": 38, "In": 11}}], "zero_point_energy_meV_per_atom": 27.3, "vibrational_free_energy_meV_per_atom": {"50 K": 26, "100 K": 21, "200 K": -2, "298 K": -36, "600 K": -184, "1000 K": -439}, "vibrational_entropy_J_per_K_mol_atoms": {"50 K": 5.7, "100 K": 14.7, "200 K": 28.6, "298 K": 37.8, "600 K": 54.8, "1000 K": 67.4}, "isochoric_heat_capacity_J_per_K_mol_atoms": {"50 K": 9.0, "100 K": 17.0, "200 K": 22.4, "298 K": 23.7, "600 K": 24.6, "1000 K": 24.8}, "isochoric_specific_heat_at_298_K_J_per_g_K": 0.313, "mean_on_site_force_constant_N_per_m": {"Cu": 65, "Fe": 106, "In": 131, "Se": 127}, "rms_displacement_along_one_axis_at_298_K_Å": {"Cu": 0.133, "Fe": 0.118, "In": 0.115, "Se": 0.108}, "rms_displacement_along_one_axis_at_0_K_Å": {"Cu": 0.054, "Fe": 0.05, "In": 0.043, "Se": 0.044}, "rms_displacement_by_axis_at_298_K_Å": {"Cu": {"c": 0.131, "perpendicular to c": 0.134}, "Fe": {"c": 0.11, "perpendicular to c": 0.122}, "In": {"c": 0.116, "perpendicular to c": 0.115}, "Se": {"c": 0.108, "perpendicular to c": 0.108}}}, "ground_state": {"method": "r²SCAN", "program": "dft", "energy_above_hull_meV_per_atom": 55, "magnetic_order": "antiferromagnetic"}, "notes_on_the_results": {"notes": ["With so small a gap the electrons are smeared by 0.15 eV, as a metal's are, which can put some of them across it.", "The band gap in r²SCAN is too small for Born charges, so the LO–TO splitting is left out near Γ, and the top of each band of modes may be too low. So may the highest frequency, and any gap between the bands may be too wide or not be real.", "The zone's boundary is listed only where a wave doubles the cell. The softest mode there has 45% of its kinetic energy on In and 41% on Se, and moves the atoms mostly perpendicular to c. In moves furthest.", "The forces are those of its calculated antiferromagnetic order at 0 K."]}, "run_times": {"this_property": ["r²SCAN single point, 35 runs (spin-polarised): from 43 s (8 atoms, 576 k-points) to 6.6 min (16 atoms, 288 k-points) on 16 vCPUs (AMD EPYC), summing to 2.5 h.", "phonopy, phonon spectrum and thermal properties from given force constants (8 atoms): 3 s on 4 vCPUs (AMD EPYC).", "phonopy, phonon density of states from given force constants (8 atoms): 3 s on 4 vCPUs (AMD EPYC).", "phonopy, phonon dispersion from given force constants (8 atoms): 3 s on 4 vCPUs (AMD EPYC).", "Together these used 40 vCPU-hours."]}}